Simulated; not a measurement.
{"formula": "TlCaMoCl6", "space_group": "P-31c", "property": "relaxed structure and formation energy", "method": {"name": "r²SCAN+U+rVV10 (U = 2.7 eV on Mo)", "program": "our DFT code", "known_error": "On oxides and halides with a U in our tests, it missed measured formation enthalpies by 0.03 eV per atom and volumes by 2% on average. Its competing phases and elements may have used any of our builds. Put on one zero, their energies agreed within 0.13 meV per atom in nine of ten, but about one magnetic run in fifty ended in another state."}, "notes": ["A learned potential took the relaxation's first steps, and DFT finished it. No distortion of lower symmetry was looked for, except any that an order of spins or orbitals brings, so the crystal may be unstable against one.", "The values with spin–orbit coupling rest on a further run, with no atom moved and the spins started along c. All the others leave it out. In our tests on six compounds, our DFT code and VASP differed by 0.01 eV per atom on average in the coupling's effect on the formation energy.", "The hull is built from a list of measured and predicted phases of these elements, in the same method. Most of those were relaxed by a learned potential and then loosely by DFT, which in a few left the potential's cell as it was.", "The energies of the metals with a U, and of O₂, F₂ and Cl₂, each have a shift that is fitted to measured formation enthalpies.", "The formation energy is relative to hcp Tl, fcc Ca, Mo's fitted energy and Cl₂'s fitted energy.", "Our list of phases has no other structure of this formula, so none was compared.", "r²SCAN+U+rVV10 can choose the wrong magnetic order, or give one to a crystal that really has none."], "caution": "Some of these results are doubtful; see the notes after them.", "values": {"formation_energy_eV_per_atom": -1.735, "energy_above_hull_meV_per_atom": 28, "band_gap_eV": 3.62, "gap_is_direct": false, "least_direct_gap_eV": 3.66, "density_g_per_cm3": 3.44, "volume_Å3_per_atom": 29.71, "magnetic_order": "antiferromagnetic", "kind_of_order_is_decided_in_this_method": true, "net_moment_μB_per_formula_unit": 0.0, "formation_energy_with_spin_orbit_eV_per_atom": -1.714, "band_gap_with_spin_orbit_eV": 3.54, "dimensions_of_bonding": 3, "is_polar": false, "nearest_neighbours_Å": {"Mo–Cl": 2.48, "Ca–Cl": 2.72, "Tl–Cl": 3.14}, "neighbours": {"Tl": "6 Cl at 3.14 Å [TlCl₆ octahedron]", "Ca": "6 Cl at 2.72 Å [CaCl₆ octahedron, angles 77 to 95°]", "Mo": "6 Cl at 2.48 Å [MoCl₆ octahedron, angles 87 to 95°]", "Cl": "1 Mo at 2.48 Å, 1 Ca at 2.72 Å and 1 Tl at 3.14 Å"}, "shortest_distances_of_other_pairs_Å": {"Ca–Mo": 3.93}, "lowest_mixture_of_other_formulas": [{"formula": "Tl3Mo2Cl9", "space_group": "R3m", "share_of_atoms": 0.518, "formation_energy_eV_per_atom": -1.269, "structure_is_from": "our own calculations"}, {"formula": "CaCl2", "space_group": "Pbca", "share_of_atoms": 0.333, "formation_energy_eV_per_atom": -2.734, "structure_is_by_analogy": true}, {"formula": "MoCl3", "space_group": "P-31c", "share_of_atoms": 0.148, "formation_energy_eV_per_atom": -1.309, "structure_is_from": "the Materials Project"}], "energy_above_that_mixture_meV_per_atom": 28}, "structure": {"cell": {"a": 6.798, "c": 13.36}, "sites": [["Tl", "2b", 0, 0, 0], ["Ca", "2c", "1/3", "2/3", 0.25], ["Mo", "2d", "2/3", "1/3", 0.25], ["Cl", "12i", 0.0276, 0.3818, 0.6415]], "relaxed_in": "r²SCAN+U+rVV10 (U = 2.7 eV on Mo)", "before_relaxation": {"source": "a calculated one from the Alexandria database", "space_group": "P-31c", "cell": {"a": 6.848, "c": 13.953}, "sites": [["Tl", "2b", 0, 0, 0], ["Ca", "2c", "1/3", "2/3", 0.25], ["Mo", "2d", "2/3", "1/3", 0.25], ["Cl", "12i", 0.0314, 0.3836, 0.6463]]}}, "notes_on_the_results": {"notes": ["The lowest orders that were compared lie within 1 meV per magnetic atom of each other, so in this method the crystal would order only below about 10 K, if at all, unless other pairs of spins couple more strongly.", "Through its 6 Cl, Tl shares corners with 6 Ca and 6 Mo. Through its 6 Cl, Ca shares edges with 3 Mo, and corners with 6 Tl. Through its 6 Cl, Mo shares edges with 3 Ca, and corners with 6 Tl.", "The CaCl₂ in the mixture lies 10 meV per atom below a measured form, which is in space group Pnnm (COD 1011280).", "Occupations of the d shells' natural orbitals, out of 1 for each spin, with U = 2.7 eV on Mo: Mo, majority 0.99 × 3, 0.35 × 2 and minority 0.28 × 2, 0.10 × 2, 0.09.", "The band gap is indirect, from K to a point near k = (0.33, 0.33, 0.44). At their nearest, the two edges' k-points lie 0.21 Å⁻¹ apart. The least direct gap lies at a point near k = (0.33, 0.33, 0.11). Here k is in the reciprocal axes of the conventional cell.", "The gap in r²SCAN+U+rVV10 may be too narrow, but a U on Mo or W can also open a gap in a crystal that is really a metal."]}, "run_times": {"relaxation_and_ground_state": ["The learned potential PET-MAD, first guess at the structure, which DFT may not use (18 atoms): 15 s on 4 vCPUs (AMD EPYC).", "Our DFT code, r²SCAN+U+rVV10 single point, 3 runs (18 atoms, 32 k-points, spin-polarised): from 24 s (light settings) to 38 s on 4 vCPUs (Intel Xeon), summing to 86 s.", "Our DFT code, r²SCAN+U+rVV10 single point, 4 runs (36 atoms, 16 k-points, spin-polarised, light settings): 16 to 31 s each on 16 vCPUs (Intel Xeon), summing to 93 s.", "Our DFT code, r²SCAN+U+rVV10 relaxation, 3 runs (18 atoms, spin-polarised): from 18 s (75 k-points, 2 steps) to 31 s (32 k-points, 8 steps) on 16 vCPUs (Intel Xeon), summing to 74 s.", "Our DFT code, r²SCAN+U+rVV10 single point (18 atoms, 32 k-points, light settings): 47 s on 4 vCPUs (Intel Xeon).", "Our DFT code, r²SCAN+U+rVV10 single point with band energies, 4 runs (18 atoms, spin-polarised): from 13 s (12 k-points, bands at 11 k-points) to 36 s (75 k-points, bands at 30 k-points) on 16 vCPUs (Intel Xeon), summing to 1.9 min.", "Our DFT code, r²SCAN+U+rVV10+SOC single point with band energies (18 atoms, 12 k-points, bands at 11 k-points): 37 s on 16 vCPUs (Intel Xeon).", "Together these used 94 vCPU-minutes."]}}